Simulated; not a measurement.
{"formula": "BaTiO3", "space_group": "P6_3/mmc", "property": "Bader charges", "method": {"name": "r²SCAN, with Bader's analysis of the density", "program": "our DFT code", "known_error": "In our tests on over 100 crystals, our DFT code's and VASP's mean charges of an element differed by 0.01 e in the median, and by about 0.3 e at most, in perchlorates, where our DFT code's match a calculation with all the electrons."}, "notes": ["Sites are numbered by element in the order of the structure's list, and are given only where an element's atoms differ by 0.05 e or more.", "A Bader charge is not an oxidation state: in a salt it's usually smaller, and in an alloy it also counts how the atoms share the space.", "Our own script averages the atoms' charges, and gives any maximum of the density on a bond between two like atoms of a non-metal or metalloid to those atoms.", "The remaining notes are on the crystal's structure and ground state.", "The crystal lies 8 meV per atom above another structure of this formula, a measured one (COD 9016624) in space group R3m.", "A real form can lie above another if it is made at high pressure or temperature. DFT can also misrank two forms, as r²SCAN puts rutile above anatase, and hcp Co above bcc.", "The gap in r²SCAN is typically 20 to 30% too narrow, by our tests."], "structure": {"cell": {"a": 5.727, "c": 13.954}, "sites": [["Ba", "2b", 0, 0, 0.25], ["Ba", "4f", "1/3", "2/3", 0.097], ["Ti", "2a", 0, 0, 0], ["Ti", "4f", "1/3", "2/3", 0.6537], ["O", "6h", 0.5179, 0.0358, 0.25], ["O", "12k", 0.1652, 0.3304, 0.5806]], "relaxed_in": "r²SCAN", "starting_structure": "a measured one from the Crystallography Open Database"}, "values": {"mean_charges_e": {"Ba": 1.59, "Ti": 2.31, "O": -1.3}, "charges_of_unlike_sites_e": {"Ti1": 2.34, "Ti2": 2.29}, "mean_basin_volumes_Å3": {"Ba": 21.2, "Ti": 6.9, "O": 12.7}}, "ground_state": {"method": "r²SCAN", "program": "our DFT code", "energy_above_hull_meV_per_atom": 8, "magnetic_order": "none"}, "run_times": {"this_property": ["Our DFT code, r²SCAN single point with Bader charges (30 atoms, 147 k-points): 32 s on 4 vCPUs (AMD EPYC)."]}}